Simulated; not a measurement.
{"formula": "LiVO(PO4)", "space_group": "Pnma", "property": "infrared spectrum", "method": {"name": "r²SCAN+U (U = 1 eV on V), from the harmonic vibrations at Γ and the Born charges, with those charges from Berry phases, and with the electronic permittivity in HSE06", "program": "dft", "known_error": "In our tests of r²SCAN on 200 measured infrared and Raman lines of 41 crystals, half of the frequencies were within 1.6% and nine in ten within 7%, soft ones worst, but no intensity was compared with a measurement; none of those tests was on a magnet."}, "notes": ["In our tests HSE06's electronic permittivity was 5% below the measured one in MnO, and 7 to 25% below PBEsol+U's in four oxides.", "By symmetry, the optical modes are 13Ag + 8B1g + 13B2g + 8B3g, seen in Raman spectra alone; 15B1u + 10B2u + 15B3u, seen in infrared spectra alone; and 11Au, seen in neither.", "Only a few kinds of bond are examined in naming a mode's motion, so it may also stretch others.", "The lines are at their harmonic, transverse frequencies. Stability away from Γ wasn't calculated. Intensities are areas, averaged over directions and for a mole of the formula as it's written. A relative one has the largest as 100, and is null where symmetry forbids the line. Brackets give the direction of the field that is absorbed. Only the main shares of the kinetic energy are given.", "The remaining notes are on the crystal's structure and ground state.", "r²SCAN+U can choose the wrong magnetic order, or give one to a crystal that really has none.", "A U can give moments to a compound with one d electron that really has none, as it does the metal SrVO₃, and VO₂, whose ions really pair."], "caution": "Some of these results are doubtful; see the notes after them.", "structure": {"cell": {"a": 7.374, "b": 6.297, "c": 7.215}, "sites": [["Li", "4a", 0, 0, 0], ["V", "4c", 0.1716, 0.25, 0.2792], ["P", "4c", 0.3744, 0.25, 0.8742], ["O", "4c", 0.0467, 0.25, 0.5097], ["O", "4c", 0.2035, 0.25, -0.0012], ["O", "4c", 0.3864, 0.25, 0.3413], ["O", "8d", 0.1286, 0.5555, 0.245]], "relaxed_in": "r²SCAN+U (U = 1 eV on V)", "starting_structure": "a calculated one from the Materials Project"}, "values": {"infrared_active_lines": 40, "strongest_line_cm-1": 991, "its_intensity_km_per_mol": 1747, "total_intensity_km_per_mol": 8359, "highest_polar_longitudinal_frequency_cm-1": 1213, "lines": [{"frequency_cm-1": 103, "symmetry": "B3g", "relative_intensity": null, "raman_active": true, "kinetic_energy": "O 94%"}, {"frequency_cm-1": 103, "symmetry": "Au", "relative_intensity": null, "raman_active": false, "kinetic_energy": "O 66%, V 27%"}, {"frequency_cm-1": 131, "symmetry": "B1g", "relative_intensity": null, "raman_active": true, "kinetic_energy": "O 80%, V 19%"}, {"frequency_cm-1": 144, "symmetry": "B3g", "relative_intensity": null, "raman_active": true, "kinetic_energy": "O 61%, V 20%, P 19%"}, {"frequency_cm-1": 150, "symmetry": "Ag", "relative_intensity": null, "raman_active": true, "kinetic_energy": "O 51%, V 36%"}, {"frequency_cm-1": 151, "symmetry": "B1u (∥ c)", "relative_intensity": 0, "raman_active": false, "kinetic_energy": "O 43%, V 33%"}, {"frequency_cm-1": 171, "symmetry": "B1g", "relative_intensity": null, "raman_active": true, "kinetic_energy": "O 62%, V 24%"}, {"frequency_cm-1": 177, "symmetry": "B3u (∥ a)", "relative_intensity": 0, "raman_active": false, "kinetic_energy": "O 44%, V 39%"}, {"frequency_cm-1": 180, "symmetry": "Ag", "relative_intensity": null, "raman_active": true, "kinetic_energy": "O 55%, V 24%, P 22%"}, {"frequency_cm-1": 185, "symmetry": "Au", "relative_intensity": null, "raman_active": false, "kinetic_energy": "Li 44%, O 43%"}, {"frequency_cm-1": 189, "symmetry": "B2g", "relative_intensity": null, "raman_active": true, "kinetic_energy": "O 63%, V 25%"}, {"frequency_cm-1": 191, "symmetry": "B2u (∥ b)", "relative_intensity": 0, "raman_active": false, "kinetic_energy": "Li 57%, O 42%"}, {"frequency_cm-1": 202, "symmetry": "B3g", "relative_intensity": null, "raman_active": true, "kinetic_energy": "O 71%, V 27%"}, {"frequency_cm-1": 207, "symmetry": "B2g", "relative_intensity": null, "raman_active": true, "kinetic_energy": "O 73%, P 26%"}, {"frequency_cm-1": 212, "symmetry": "B1u (∥ c)", "relative_intensity": 0, "raman_active": false, "kinetic_energy": "O 79%"}, {"frequency_cm-1": 218, "symmetry": "Au", "relative_intensity": null, "raman_active": false, "kinetic_energy": "Li 61%, O 29%"}, {"frequency_cm-1": 219, "symmetry": "B2u (∥ b)", "relative_intensity": 2, "raman_active": false, "kinetic_energy": "Li 60%, O 34%"}, {"frequency_cm-1": 223, "symmetry": "B3u (∥ a)", "relative_intensity": 11, "raman_active": false, "kinetic_energy": "O 67%, V 18%"}, {"frequency_cm-1": 228, "symmetry": "B2u (∥ b)", "relative_intensity": 1, "raman_active": false, "kinetic_energy": "O 90%"}, {"frequency_cm-1": 232, "symmetry": "B1u (∥ c)", "relative_intensity": 0, "raman_active": false, "kinetic_energy": "Li 68%, O 30%"}, {"frequency_cm-1": 241, "symmetry": "Au", "relative_intensity": null, "raman_active": false, "kinetic_energy": "Li 43%, O 43%"}, {"frequency_cm-1": 249, "symmetry": "B1g", "relative_intensity": null, "raman_active": true, "kinetic_energy": "O 89%"}, {"frequency_cm-1": 255, "symmetry": "B3u (∥ a)", "relative_intensity": 4, "raman_active": false, "kinetic_energy": "Li 50%, O 46%"}, {"frequency_cm-1": 255, "symmetry": "Ag", "relative_intensity": null, "raman_active": true, "kinetic_energy": "O 97%"}, {"frequency_cm-1": 256, "symmetry": "B2g", "relative_intensity": null, "raman_active": true, "kinetic_energy": "O 47%, V 42%"}, {"frequency_cm-1": 261, "symmetry": "Au", "relative_intensity": null, "raman_active": false, "kinetic_energy": "O 56%, Li 38%"}, {"frequency_cm-1": 261, "symmetry": "B2g", "relative_intensity": null, "raman_active": true, "kinetic_energy": "O 73%, V 25%"}, {"frequency_cm-1": 271, "symmetry": "Ag", "relative_intensity": null, "raman_active": true, "kinetic_energy": "V 65%, O 35%"}, {"frequency_cm-1": 272, "symmetry": "B1u (∥ c)", "relative_intensity": 0, "raman_active": false, "kinetic_energy": "Li 58%, V 19%, O 17%"}, {"frequency_cm-1": 272, "symmetry": "B2u (∥ b)", "relative_intensity": 0, "raman_active": false, "kinetic_energy": "Li 74%, O 23%"}, {"frequency_cm-1": 295, "symmetry": "B3u (∥ a)", "relative_intensity": 7, "raman_active": false, "kinetic_energy": "O 45%, Li 32%"}, {"frequency_cm-1": 298, "symmetry": "Ag", "relative_intensity": null, "raman_active": true, "kinetic_energy": "O 66%, P 30%"}, {"frequency_cm-1": 300, "symmetry": "B1u (∥ c)", "relative_intensity": 0, "raman_active": false, "kinetic_energy": "O 90%"}, {"frequency_cm-1": 305, "symmetry": "Au", "relative_intensity": null, "raman_active": false, "kinetic_energy": "O 84%"}, {"frequency_cm-1": 311, "symmetry": "B3u (∥ a)", "relative_intensity": 2, "raman_active": false, "kinetic_energy": "O 68%, V 16%, P 15%"}, {"frequency_cm-1": 321, "symmetry": "B3g", "relative_intensity": null, "raman_active": true, "kinetic_energy": "O 93%"}, {"frequency_cm-1": 330, "symmetry": "B1g", "relative_intensity": null, "raman_active": true, "kinetic_energy": "O 80%"}, {"frequency_cm-1": 331, "symmetry": "B2g", "relative_intensity": null, "raman_active": true, "kinetic_energy": "O 80%"}, {"frequency_cm-1": 332, "symmetry": "B2u (∥ b)", "relative_intensity": 13, "raman_active": false, "kinetic_energy": "O 82%"}, {"frequency_cm-1": 336, "symmetry": "B3u (∥ a)", "relative_intensity": 13, "raman_active": false, "kinetic_energy": "Li 80%"}, {"frequency_cm-1": 349, "symmetry": "B2u (∥ b)", "relative_intensity": 13, "raman_active": false, "kinetic_energy": "O 85%"}, {"frequency_cm-1": 359, "symmetry": "Ag", "relative_intensity": null, "raman_active": true, "kinetic_energy": "O 63%, V 34%"}, {"frequency_cm-1": 359, "symmetry": "B3u (∥ a)", "relative_intensity": 8, "raman_active": false, "kinetic_energy": "O 37%, V 34%, Li 21%"}, {"frequency_cm-1": 363, "symmetry": "B2g", "relative_intensity": null, "raman_active": true, "kinetic_energy": "V 53%, O 45%"}, {"frequency_cm-1": 393, "symmetry": "Au", "relative_intensity": null, "raman_active": false, "kinetic_energy": "O 73%"}, {"frequency_cm-1": 397, "symmetry": "B1g", "relative_intensity": null, "raman_active": true, "kinetic_energy": "O 99%"}, {"frequency_cm-1": 398, "symmetry": "B1u (∥ c)", "relative_intensity": 5, "raman_active": false, "kinetic_energy": "Li 51%, O 28%, V 19%"}, {"frequency_cm-1": 410, "symmetry": "Au", "relative_intensity": null, "raman_active": false, "kinetic_energy": "Li 77%"}, {"frequency_cm-1": 412, "symmetry": "B3g", "relative_intensity": null, "raman_active": true, "kinetic_energy": "O 81%, V 18%"}, {"frequency_cm-1": 414, "symmetry": "B2u (∥ b)", "relative_intensity": 4, "raman_active": false, "kinetic_energy": "Li 65%, O 29%"}, {"frequency_cm-1": 419, "symmetry": "B1u (∥ c)", "relative_intensity": 38, "raman_active": false, "kinetic_energy": "Li 45%, V 27%, O 26%"}, {"frequency_cm-1": 419, "symmetry": "B1g", "relative_intensity": null, "raman_active": true, "kinetic_energy": "O 71%, V 29%"}, {"frequency_cm-1": 430, "symmetry": "B3u (∥ a)", "relative_intensity": 1, "raman_active": false, "kinetic_energy": "Li 59%, O 32%"}, {"frequency_cm-1": 430, "symmetry": "Au", "relative_intensity": null, "raman_active": false, "kinetic_energy": "O 86%"}, {"frequency_cm-1": 433, "symmetry": "B2u (∥ b)", "relative_intensity": 34, "raman_active": false, "kinetic_energy": "O 62%, V 26%"}, {"frequency_cm-1": 435, "symmetry": "B3g", "relative_intensity": null, "raman_active": true, "kinetic_energy": "O 79%, V 20%"}, {"frequency_cm-1": 455, "symmetry": "Ag", "relative_intensity": null, "raman_active": true, "kinetic_energy": "O 96%"}, {"frequency_cm-1": 455, "symmetry": "B1u (∥ c)", "relative_intensity": 0, "raman_active": false, "kinetic_energy": "Li 43%, V 28%, O 28%"}, {"frequency_cm-1": 463, "symmetry": "B1u (∥ c)", "relative_intensity": 5, "raman_active": false, "kinetic_energy": "O 82%"}, {"frequency_cm-1": 468, "symmetry": "B2g", "relative_intensity": null, "raman_active": true, "kinetic_energy": "O 85%"}, {"frequency_cm-1": 505, "symmetry": "B3u (∥ a)", "relative_intensity": 1, "raman_active": false, "kinetic_energy": "O 68%, Li 29%"}, {"frequency_cm-1": 554, "symmetry": "Au", "relative_intensity": null, "raman_active": false, "kinetic_energy": "O 47%, P 27%, V 15%"}, {"frequency_cm-1": 559, "symmetry": "B3g", "relative_intensity": null, "raman_active": true, "kinetic_energy": "O 62%, P 31%"}, {"frequency_cm-1": 563, "symmetry": "B1g", "relative_intensity": null, "raman_active": true, "kinetic_energy": "O 62%, P 25%"}, {"frequency_cm-1": 565, "symmetry": "B2u (∥ b)", "relative_intensity": 0, "raman_active": false, "kinetic_energy": "O 46%, P 30%"}, {"frequency_cm-1": 603, "symmetry": "Ag", "relative_intensity": null, "raman_active": true, "kinetic_energy": "O 65%, P 27%"}, {"frequency_cm-1": 610, "symmetry": "B3u (∥ a)", "relative_intensity": 1, "raman_active": false, "kinetic_energy": "O 56%, P 31%"}, {"frequency_cm-1": 619, "symmetry": "B1u (∥ c)", "relative_intensity": 0, "raman_active": false, "kinetic_energy": "O 62%, P 34%"}, {"frequency_cm-1": 624, "symmetry": "B2g", "relative_intensity": null, "raman_active": true, "kinetic_energy": "O 67%, P 31%"}, {"frequency_cm-1": 628, "symmetry": "B3u (∥ a)", "relative_intensity": 0, "raman_active": false, "kinetic_energy": "O 74%, P 22%"}, {"frequency_cm-1": 628, "symmetry": "Ag", "relative_intensity": null, "raman_active": true, "kinetic_energy": "O 67%, P 27%"}, {"frequency_cm-1": 629, "symmetry": "B1u (∥ c)", "relative_intensity": 2, "raman_active": false, "kinetic_energy": "O 73%, P 22%"}, {"frequency_cm-1": 652, "symmetry": "B2g", "relative_intensity": null, "raman_active": true, "kinetic_energy": "O 70%, P 20%"}, {"frequency_cm-1": 825, "symmetry": "Ag", "relative_intensity": null, "raman_active": true, "kinetic_energy": "O 80%, V 18%"}, {"frequency_cm-1": 826, "symmetry": "B3u (∥ a)", "relative_intensity": 87, "raman_active": false, "kinetic_energy": "O 79%, V 18%"}, {"frequency_cm-1": 921, "symmetry": "B2g", "relative_intensity": null, "raman_active": true, "kinetic_energy": "O 69%, V 18%"}, {"frequency_cm-1": 931, "symmetry": "B1u (∥ c)", "relative_intensity": 0, "raman_active": false, "kinetic_energy": "O 71%, V 23%"}, {"frequency_cm-1": 977, "symmetry": "B3u (∥ a)", "relative_intensity": 20, "raman_active": false, "kinetic_energy": "O 79%, P 20%", "motion": "stretches P–O"}, {"frequency_cm-1": 980, "symmetry": "Ag", "relative_intensity": null, "raman_active": true, "kinetic_energy": "O 66%, P 33%", "motion": "stretches P–O"}, {"frequency_cm-1": 986, "symmetry": "B1u (∥ c)", "relative_intensity": 44, "raman_active": false, "kinetic_energy": "O 67%, P 32%", "motion": "stretches P–O"}, {"frequency_cm-1": 991, "symmetry": "Au", "relative_intensity": null, "raman_active": false, "kinetic_energy": "O 59%, P 41%", "motion": "stretches P–O"}, {"frequency_cm-1": 991, "symmetry": "B2u (∥ b)", "relative_intensity": 100, "raman_active": false, "kinetic_energy": "O 59%, P 41%", "motion": "stretches P–O"}, {"frequency_cm-1": 991, "symmetry": "B3g", "relative_intensity": null, "raman_active": true, "kinetic_energy": "O 59%, P 41%", "motion": "stretches P–O"}, {"frequency_cm-1": 1002, "symmetry": "B1g", "relative_intensity": null, "raman_active": true, "kinetic_energy": "O 57%, P 42%", "motion": "stretches P–O"}, {"frequency_cm-1": 1006, "symmetry": "B2g", "relative_intensity": null, "raman_active": true, "kinetic_energy": "O 90%", "motion": "stretches P–O"}, {"frequency_cm-1": 1023, "symmetry": "Ag", "relative_intensity": null, "raman_active": true, "kinetic_energy": "O 82%, P 18%", "motion": "stretches P–O"}, {"frequency_cm-1": 1030, "symmetry": "B1u (∥ c)", "relative_intensity": 5, "raman_active": false, "kinetic_energy": "O 88%", "motion": "stretches P–O"}, {"frequency_cm-1": 1050, "symmetry": "B3u (∥ a)", "relative_intensity": 21, "raman_active": false, "kinetic_energy": "O 82%, P 18%", "motion": "stretches P–O"}, {"frequency_cm-1": 1058, "symmetry": "B2g", "relative_intensity": null, "raman_active": true, "kinetic_energy": "O 64%, P 35%", "motion": "stretches P–O"}, {"frequency_cm-1": 1067, "symmetry": "Ag", "relative_intensity": null, "raman_active": true, "kinetic_energy": "O 77%, P 23%", "motion": "stretches P–O"}, {"frequency_cm-1": 1111, "symmetry": "B2g", "relative_intensity": null, "raman_active": true, "kinetic_energy": "O 73%, P 25%", "motion": "stretches P–O"}, {"frequency_cm-1": 1148, "symmetry": "B1u (∥ c)", "relative_intensity": 23, "raman_active": false, "kinetic_energy": "O 69%, P 30%", "motion": "stretches P–O"}, {"frequency_cm-1": 1151, "symmetry": "B3u (∥ a)", "relative_intensity": 8, "raman_active": false, "kinetic_energy": "O 66%, P 33%", "motion": "stretches P–O"}]}, "ground_state": {"method": "r²SCAN+U", "program": "dft", "energy_above_hull_meV_per_atom": 0, "magnetic_order": "antiferromagnetic"}, "notes_on_the_results": {"notes": ["The second strongest line, at 826 cm⁻¹, is 87% as strong as the strongest, so a small error could make them change places.", "The Born charges, as means over directions and each element's atoms, are 1.22 for Li, 4.32 for V, 4.32 for P and −1.97 for O. A line's dipole needn't follow from the mean Born charges, since their principal values run from 3.26 to 5.48 for V and from −3.89 to −0.88 for O."]}, "run_times": {"this_property": ["r²SCAN+U finite-difference Γ-point phonons with their ground state (32 atoms, 48 k-points, spin-polarised): 15 min on 16 vCPUs (AMD EPYC).", "r²SCAN+U single point with Berry-phase polarisation, 30 runs (32 atoms, 80 k-points, spin-polarised): 26 to 46 s each on 16 vCPUs (AMD EPYC), summing to 18 min.", "HSE06 single point (32 atoms, 3×3×3 k-mesh, spin-polarised): 4.3 min on 16 vCPUs (AMD EPYC).", "HSE06 DFPT permittivity and Born charges with their ground state (32 atoms, 3×3×3 k-mesh, further k-points of its own for the field's response, spin-polarised): 9.4 min on 32 vCPUs (AMD EPYC).", "Together these used 15 vCPU-hours."]}}